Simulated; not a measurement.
{"material": "amorphous GaYO₃ on SiGe", "family": "amorphous insulators on silicon, germanium and other cubic channels", "design": {"channel": "SiGe", "host": "Ga", "guest": "Y", "share": 0.5, "nitrogen": 0}, "what": "one cell of amorphous GaYO₃", "formula": "Ga22Y22O66", "method": "Quenched from the melt with the learned potential PET-MAD, which also gave the vibrations, and relaxed with its cell in r²SCAN (our DFT code). The gap with vibrations is from one snapshot, so its difference from the gap at rest is noisy. A gap is at Γ. It passes over one filled level for every 20 anions, and up to as many empty ones that are spread over fewer than ten atoms. The optical permittivity is from r²SCAN in VASP.", "check_against_measurements": {"summary": "This method failed its check, against internal photoemission from one group on 12 channels and photoemission from seven groups on silicon. Between channels, a change in the insulator's conduction edge over the channel's valence edge was 0.68 eV off (root mean square), where 0.5 was allowed and predicting no change gives 0.70. A change of insulator was 0.69 eV off for electrons, against 0.64, and 0.87 for holes, against 0.92. Without silica, both were about twice as far off as predicting no change. Against internal photoemission, the conduction edges of insulators other than silica lay 0.5 eV too low on silicon, on average, and 0.5 eV too high on germanium. Barriers for holes were 0.7 eV too high on average, and Al₂O₃'s and HfO₂'s on silicon 0.9 to 2.3 eV too high. Nine of the alloy channels weren't compared, SiGe among them. The channel's gap, which the barrier for electrons subtracts, is unchecked, as are the density, the permittivity and the bonds.", "properties": {}}, "caveats": ["By our own rule, a cell is partly crystallised if its cations' strongest Bragg peak is over half a perfect crystal's. Glassy ones have 0.15 to 0.4 of it, and some lie between.", "The hybrid's gaps of these glasses can miss those of real films by about 2 eV either way. Silica's is 9.9 eV against a measured 8.9 (Afanas'ev and Stesmans, 2000)."], "quench_ps": 13.8, "partly_crystallised": false, "density_g_cm3": 4.891, "optical_permittivity_zz": 3.45, "gap_ev": {"r2scan": 3.454, "hse06": 4.52, "dielectric_dependent_pbe0": 5.636, "dielectric_dependent_pbe0_with_vibrations": 5.258}, "cations": {"Ga": {"anions_around": 4.136, "median_bond_angstrom": 1.851}, "Y": {"anions_around": 6.727, "median_bond_angstrom": 2.319}}, "largest_force_left_ev_angstrom": 0.027, "structure_from_learned_potential": {"lattice_angstrom": [[11.57, 0.0, 0.0], [0.0, 11.57, 0.0], [0.0, 0.0, 11.57]], "sites_fractional": [["O", 0.8352, 0.2336, 0.9307], ["Ga", 0.6348, 0.0783, 0.0775], ["O", 0.5843, 0.3347, 0.3511], ["O", 0.0393, 0.0258, 0.2292], ["Ga", 0.6257, 0.7736, 0.8788], ["O", 0.9751, 0.6424, 0.8711], ["Ga", 0.4758, 0.4227, 0.0206], ["O", 0.6293, 0.3776, 0.9898], ["O", 0.8466, 0.2771, 0.4212], ["Y", 0.0923, 0.6768, 0.4563], ["O", 0.5227, 0.3186, 0.7291], ["Y", 0.1343, 0.9429, 0.9545], ["O", 0.4963, 0.0244, 0.1269], ["Y", 0.2429, 0.1834, 0.4954], ["O", 0.0832, 0.3633, 0.9849], ["O", 0.7537, 0.9751, 0.0746], ["O", 0.8794, 0.2711, 0.666], ["Y", 0.4238, 0.8415, 0.1131], ["Ga", 0.9903, 0.4358, 0.0885], ["O", 0.2088, 0.1839, 0.2998], ["O", 0.7007, 0.5641, 0.2475], ["Ga", 0.8691, 0.7731, 0.5817], ["Ga", 0.841, 0.5977, 0.799], ["O", 0.216, 0.1103, 0.0674], ["Y", 0.0789, 0.9343, 0.6329], ["O", 0.4267, 0.1712, 0.4844], ["O", 0.235, 0.0455, 0.6382], ["O", 0.043, 0.0808, 0.8219], ["Ga", 0.1437, 0.6936, 0.163], ["Y", 0.2063, 0.2991, 0.121], ["O", 0.2828, 0.9192, 0.2315], ["O", 0.8426, 0.0602, 0.3655], ["Y", 0.9923, 0.1865, 0.3406], ["O", 0.5041, 0.0047, 0.6854], ["O", 0.3648, 0.3137, 0.0043], ["Y", 0.67, 0.5705, 0.0511], ["O", 0.2354, 0.451, 0.2514], ["Y", 0.3932, 0.6649, 0.5229], ["O", 0.3063, 0.7412, 0.6687], ["Ga", 0.5785, 0.4798, 0.298], ["O", 0.029, 0.5758, 0.1458], ["Ga", 0.348, 0.5671, 0.2605], ["Y", 0.9839, 0.3382, 0.8126], ["O", 0.2666, 0.684, 0.3681], ["O", 0.9485, 0.8934, 0.9367], ["O", 0.6997, 0.9057, 0.8438], ["O", 0.7481, 0.1036, 0.7449], ["Y", 0.3945, 0.1106, 0.9878], ["Ga", 0.1652, 0.4175, 0.5981], ["O", 0.2951, 0.5285, 0.8012], ["O", 0.1642, 0.8618, 0.7922], ["O", 0.6188, 0.998, 0.4392], ["O", 0.5012, 0.5503, 0.9305], ["Ga", 0.1937, 0.0494, 0.2156], ["Y", 0.6894, 0.1792, 0.3506], ["O", 0.4822, 0.4978, 0.1627], ["O", 0.8334, 0.4437, 0.0828], ["O", 0.5957, 0.8266, 0.249], ["O", 0.2073, 0.5673, 0.5595], ["O", 0.9864, 0.5236, 0.3943], ["O", 0.3433, 0.9245, 0.9557], ["O", 0.4529, 0.5371, 0.3832], ["Y", 0.5149, 0.3497, 0.5355], ["Ga", 0.5708, 0.8518, 0.4042], ["O", 0.0375, 0.0909, 0.4998], ["O", 0.8176, 0.4444, 0.7945], ["Ga", 0.2747, 0.8474, 0.3726], ["Y", 0.1497, 0.6512, 0.7433], ["Ga", 0.9514, 0.7464, 0.9924], ["O", 0.8779, 0.7474, 0.4242], ["O", 0.3169, 0.3486, 0.5867], ["O", 0.3047, 0.6774, 0.1483], ["O", 0.5941, 0.7252, 0.4994], ["O", 0.106, 0.3342, 0.4648], ["O", 0.5867, 0.1191, 0.9235], ["Ga", 0.7585, 0.3059, 0.0501], ["Y", 0.8385, 0.1151, 0.568], ["Ga", 0.6167, 0.0282, 0.7904], ["Y", 0.3522, 0.8964, 0.7549], ["O", 0.3159, 0.1511, 0.8278], ["O", 0.0244, 0.7405, 0.6235], ["O", 0.0321, 0.3374, 0.2164], ["Y", 0.3459, 0.3407, 0.7818], ["O", 0.1413, 0.8742, 0.4572], ["O", 0.4126, 0.8533, 0.4475], ["O", 0.7035, 0.2004, 0.155], ["O", 0.0309, 0.4763, 0.6764], ["O", 0.6519, 0.1968, 0.5495], ["Ga", 0.7041, 0.8358, 0.1312], ["Ga", 0.6482, 0.6066, 0.5874], ["Ga", 0.1007, 0.4283, 0.3342], ["Y", 0.9666, 0.9186, 0.3646], ["O", 0.7296, 0.656, 0.8937], ["O", 0.4877, 0.7594, 0.8067], ["O", 0.1069, 0.7736, 0.034], ["O", 0.0471, 0.7525, 0.2769], ["O", 0.5048, 0.5627, 0.6529], ["O", 0.887, 0.9286, 0.5922], ["Ga", 0.4359, 0.6061, 0.7951], ["Ga", 0.5358, 0.0796, 0.5473], ["O", 0.7847, 0.6643, 0.6595], ["O", 0.59, 0.766, 0.0374], ["Ga", 0.1764, 0.1378, 0.7571], ["Y", 0.7006, 0.2927, 0.7805], ["Y", 0.8468, 0.0361, 0.8996], ["Y", 0.8792, 0.6302, 0.2697], ["O", 0.8289, 0.7313, 0.1078], ["Y", 0.8785, 0.4149, 0.5436], ["O", 0.6943, 0.4642, 0.5405], ["O", 0.1523, 0.2913, 0.7241]]}, "structure_after_r2scan": {"lattice_angstrom": [[11.359, -0.097, 0.239], [-0.097, 11.713, 0.011], [0.239, 0.011, 11.607]], "sites_fractional": [["O", 0.838, 0.2324, 0.9295], ["Ga", 0.6334, 0.0783, 0.0792], ["O", 0.5866, 0.3373, 0.3547], ["O", 0.0422, 0.0233, 0.2346], ["Ga", 0.6312, 0.7696, 0.8829], ["O", 0.9779, 0.6358, 0.8726], ["Ga", 0.4761, 0.4248, 0.0107], ["O", 0.6313, 0.3754, 0.9856], ["O", 0.849, 0.2749, 0.4242], ["Y", 0.0869, 0.6783, 0.4571], ["O", 0.5202, 0.316, 0.7337], ["Y", 0.1349, 0.9416, 0.9474], ["O", 0.4879, 0.0264, 0.1216], ["Y", 0.2411, 0.1893, 0.4927], ["O", 0.0855, 0.3614, 0.9852], ["O", 0.7519, 0.9753, 0.0741], ["O", 0.8803, 0.2731, 0.6695], ["Y", 0.4214, 0.8451, 0.1076], ["Ga", 0.9931, 0.4369, 0.0907], ["O", 0.2112, 0.1854, 0.2968], ["O", 0.6994, 0.5652, 0.2435], ["Ga", 0.8651, 0.775, 0.5877], ["Ga", 0.8419, 0.5956, 0.7978], ["O", 0.2171, 0.1076, 0.0671], ["Y", 0.0779, 0.9354, 0.6363], ["O", 0.4281, 0.1751, 0.4873], ["O", 0.2341, 0.0514, 0.6319], ["O", 0.0405, 0.0677, 0.8156], ["Ga", 0.1415, 0.697, 0.1594], ["Y", 0.2076, 0.2968, 0.1188], ["O", 0.2867, 0.9205, 0.2362], ["O", 0.8414, 0.0615, 0.368], ["Y", 0.9954, 0.184, 0.3382], ["O", 0.504, 0.008, 0.692], ["O", 0.3666, 0.3121, 0.999], ["Y", 0.6723, 0.5679, 0.0531], ["O", 0.2369, 0.4526, 0.2441], ["Y", 0.391, 0.6583, 0.5189], ["O", 0.3234, 0.7182, 0.6875], ["Ga", 0.5751, 0.4763, 0.2936], ["O", 0.0287, 0.5755, 0.1493], ["Ga", 0.348, 0.5716, 0.2529], ["Y", 0.9802, 0.345, 0.8152], ["O", 0.2669, 0.6864, 0.3651], ["O", 0.9466, 0.8887, 0.9315], ["O", 0.7029, 0.9037, 0.844], ["O", 0.7538, 0.1012, 0.7447], ["Y", 0.3967, 0.1116, 0.9776], ["Ga", 0.1679, 0.4221, 0.5956], ["O", 0.2852, 0.5221, 0.8052], ["O", 0.1694, 0.858, 0.7848], ["O", 0.6124, 0.0009, 0.4419], ["O", 0.5022, 0.5489, 0.9182], ["Ga", 0.1996, 0.049, 0.2159], ["Y", 0.6889, 0.1803, 0.3543], ["O", 0.4862, 0.4973, 0.1544], ["O", 0.8343, 0.4413, 0.0781], ["O", 0.5924, 0.8325, 0.2534], ["O", 0.2062, 0.5735, 0.5579], ["O", 0.9854, 0.525, 0.3947], ["O", 0.346, 0.9251, 0.9481], ["O", 0.4493, 0.5415, 0.3743], ["Y", 0.5198, 0.3523, 0.5425], ["Ga", 0.5684, 0.8542, 0.4098], ["O", 0.0399, 0.0948, 0.498], ["O", 0.8117, 0.4451, 0.7938], ["Ga", 0.2761, 0.847, 0.3749], ["Y", 0.1456, 0.6464, 0.7451], ["Ga", 0.9478, 0.7445, 0.9889], ["O", 0.877, 0.7442, 0.4314], ["O", 0.3189, 0.3553, 0.5864], ["O", 0.3054, 0.681, 0.1429], ["O", 0.5953, 0.727, 0.5011], ["O", 0.1077, 0.3409, 0.464], ["O", 0.5949, 0.1185, 0.9225], ["Ga", 0.7578, 0.3046, 0.0492], ["Y", 0.8417, 0.1188, 0.5687], ["Ga", 0.6213, 0.0225, 0.7907], ["Y", 0.3607, 0.8841, 0.7537], ["O", 0.3042, 0.1554, 0.831], ["O", 0.0198, 0.7404, 0.6294], ["O", 0.0305, 0.3385, 0.2176], ["Y", 0.3383, 0.3426, 0.785], ["O", 0.139, 0.8721, 0.4616], ["O", 0.4072, 0.8498, 0.4603], ["O", 0.7002, 0.1998, 0.1563], ["O", 0.0306, 0.479, 0.6769], ["O", 0.6529, 0.1975, 0.554], ["Ga", 0.704, 0.8354, 0.1334], ["Ga", 0.648, 0.6077, 0.5859], ["Ga", 0.0997, 0.4305, 0.3316], ["Y", 0.9641, 0.9191, 0.372], ["O", 0.7438, 0.6635, 0.9041], ["O", 0.4971, 0.7565, 0.808], ["O", 0.1051, 0.7753, 0.0312], ["O", 0.047, 0.7543, 0.2787], ["O", 0.5011, 0.5551, 0.6459], ["O", 0.8868, 0.9293, 0.5862], ["Ga", 0.4277, 0.6085, 0.7878], ["Ga", 0.5318, 0.0836, 0.5531], ["O", 0.7766, 0.6673, 0.668], ["O", 0.5901, 0.7642, 0.0419], ["Ga", 0.1726, 0.1392, 0.7515], ["Y", 0.6975, 0.2874, 0.7869], ["Y", 0.8489, 0.0346, 0.8985], ["Y", 0.877, 0.6329, 0.2746], ["O", 0.8302, 0.7331, 0.1139], ["Y", 0.8819, 0.4121, 0.5445], ["O", 0.6999, 0.4697, 0.5364], ["O", 0.1459, 0.2902, 0.7206]]}, "run_times": ["r²SCAN and HSE06 on the channel's crystal in our DFT code (8 atoms): 40 s on 16 vCPUs (AMD EPYC).", "melt, quench and vibrations of the glass with PET-MAD, 6 runs (110 atoms): 2,255 to 2,352 s each on 4 vCPUs (AMD EPYC).", "r²SCAN relaxation of the glass in our DFT code, 6 runs (110 atoms): 158 to 882 s each on 16 vCPUs (AMD EPYC, Intel Xeon).", "levels of the glass in our DFT code, once with HSE06 and twice with dielectric-dependent PBE0, 6 runs (110 atoms): 280 to 1,529 s each on 16 vCPUs (AMD EPYC, Intel Xeon).", "melt and quench of the insulator on the channel with PET-MAD, 10 runs (229 atoms): 613 to 1,664 s each on 16 vCPUs (AMD EPYC, Intel Xeon).", "r²SCAN relaxation of the stack in our DFT code, 10 runs (229 atoms): 154 to 571 s each on 16 vCPUs (AMD EPYC, Intel Xeon)."]}